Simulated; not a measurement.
{"formula": "AuIn2Te", "space_group": "R-3m", "property": "orbital make-up of the electronic states", "method": {"name": "r²SCAN+rVV10, with Löwdin's projections of the states", "program": "our DFT code", "known_error": "In our tests on 61 crystals, our DFT code and VASP agreed within 0.05 eV on a centre and 1 point on a share nine times in ten, but another choice of orbitals often changes a share by 10 to 60% of itself, and typically moves a centre by 0.1 eV, or by 0.3 for an early metal's d and 0.7 for a metal's p."}, "notes": ["Our DFT code projects the states on free atoms' orbitals, made orthogonal by Löwdin's method, and our own script averages over energy, so counts and shares are approximate.", "A shell's centre is the mean energy of the middle 80% of its filled states, over all its element's atoms, and its marks are the means around their 10% and 90% points. Its count includes its share of the bonds, so a formally empty shell has one too.", "Energies are from the Fermi level, and states are counted down to −12 eV, or −17 for In 5s, In 5p, Te 5s and Te 5p. A shell may have gaps between its marks, so its centre is a mean and needn't be a level. Weight in a distant band can pull a mark far out, and the centre too.", "Densities of states are of both spins, and are converged to about 5%, except beside narrow peaks and in dips. Those at the Fermi level are averaged over about 0.1 eV, so beside a steep edge they take in its tail.", "The rest of the states lies in shells that aren't named, such as most elements' outer s, or in no orbital, as between the atoms. Most metals' empty p shells aren't projected on, so their neighbours' counts and shares take in part of that weight.", "These states are calculated without spin–orbit coupling, which would split Au 5d, In 5p and Te 5p."], "structure": {"cell": {"a": 4.16, "c": 20.606}, "sites": [["Au", "3a", 0, 0, 0], ["In", "6c", 0, 0, 0.2608], ["Te", "3b", 0, 0, 0.5]], "relaxed_in": "r²SCAN+rVV10", "starting_structure": "a calculated one from the Alexandria database"}, "values": {"filled_shells": {"Au 5d": {"electrons_per_atom": 9.6, "centre_eV": -4.67, "lower_mark_eV": -5.7, "upper_mark_eV": -3.8}, "In 5s": {"electrons_per_atom": 1.4, "centre_eV": -4.85, "lower_mark_eV": -8.0, "upper_mark_eV": -0.7}, "In 5p": {"electrons_per_atom": 1.7, "centre_eV": null, "lower_mark_eV": null, "upper_mark_eV": -0.7}, "Te 5s": {"electrons_per_atom": 1.7, "centre_eV": -11.3, "lower_mark_eV": -12.3, "upper_mark_eV": -6.6}, "Te 5p": {"electrons_per_atom": 4.2, "centre_eV": -2.98, "lower_mark_eV": -6.0, "upper_mark_eV": -1.0}}, "states_at_the_fermi_level_per_eV_per_atom": 0.37, "mean_states_per_eV_per_atom_in_ranges_from_the_fermi_level": {"−1.5 to 0 eV": 0.39, "−0.3 to 0 eV": 0.37, "0 to 0.3 eV": 0.34, "0 to 1.5 eV": 0.33}, "shares_at_the_fermi_level_percent": {"In 5p": 30, "In 5s": 28, "Te 5p": 24, "Au 5d": 5, "Te 5s": 2, "the rest": 11}, "states_at_the_fermi_level_per_eV_per_atom_of_its_element": {"Au 5d": 0.072, "In 5s": 0.21, "In 5p": 0.22, "Te 5s": 0.028, "Te 5p": 0.36}}, "ground_state": {"method": "r²SCAN+rVV10", "program": "our DFT code", "energy_above_hull_meV_per_atom": 76, "magnetic_order": "none"}, "notes_on_the_results": {"notes": ["Part of In 5p lies far down, among the s bands, which pull its lower mark down to −10.0 eV, and can pull its centre too, which comes out at −3.96 eV, so neither is given as a value.", "Within 1.5 eV of the Fermi level the density of states, per eV and atom and averaged over about 0.1 eV, is highest (0.44) at −1.05 eV. Within 1.5 eV of the Fermi level it is lowest (0.30) at +0.95 eV.", "The remaining notes are on the crystal's structure and ground state.", "The crystal's relaxation began in space group C2/m with 4 atoms in the primitive cell, and ended within 0.03 Å of the higher symmetry of space group R-3m."]}, "run_times": {"this_property": ["Our DFT code, r²SCAN+rVV10 single point with density of states (4 atoms, 500 k-points, 3,610-point k-mesh for the density of states): 22 s on 16 vCPUs (AMD EPYC)."]}}